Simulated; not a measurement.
{"formula": "Sc6Ni5Ru", "space_group": "Cmmm", "property": "relaxed structure and formation energy", "method": {"name": "r²SCAN", "program": "dft", "known_error": "On alloys and other crystals with few anions or none in our tests, it missed measured formation enthalpies by 0.05 eV per atom and volumes by 1.5% on average. Its competing phases and elements may have used any of our builds. Put on one zero, their energies agreed within 0.13 meV per atom in nine of ten, but about one magnetic run in fifty ended in another state."}, "notes": ["A learned potential took the relaxation's first steps, and DFT finished it. No distortion of lower symmetry was looked for, except any that an order of spins or orbitals brings, so the crystal may be unstable against one.", "The hull is built from a list of measured and predicted phases of these elements, in the same method. Most of those were relaxed by a learned potential and then loosely by DFT, which in a few left the potential's cell as it was.", "In our tests the cohesive energies of 22 transition metals missed by 0.4 eV per atom on average, and a compound carries its elements' errors in proportion.", "The states at the Fermi level are averaged over about 0.1 eV.", "A label such as Sc1 counts that element's sites, in the structure's order.", "The formation energy is relative to hcp Sc (ferromagnetic in r²SCAN, unlike the real metal; the moments lower that metal by about 40 meV per Sc atom), ferromagnetic fcc Ni and hcp Ru.", "Our list of phases has no other structure of this formula, so none was compared."], "structure": {"cell": {"a": 4.482, "b": 13.433, "c": 6.263}, "sites": [["Sc", "4k", 0, 0, 0.2489], ["Sc", "8n", 0, 0.3329, 0.2493], ["Ni", "2b", 0.5, 0, 0], ["Ni", "4i", 0, 0.1671, 0], ["Ni", "4j", 0, 0.1656, 0.5], ["Ru", "2c", 0.5, 0, 0.5]], "relaxed_in": "r²SCAN", "before_relaxation": {"source": "a calculated one from the Alexandria database", "space_group": "Cmmm", "cell": {"a": 4.525, "b": 13.562, "c": 6.275}, "sites": [["Sc", "4k", 0, 0, 0.2497], ["Sc", "8n", 0, 0.3332, 0.2502], ["Ni", "2b", 0.5, 0, 0], ["Ni", "4i", 0, 0.1671, 0], ["Ni", "4j", 0, 0.1656, 0.5], ["Ru", "2c", 0.5, 0, 0.5]]}}, "values": {"formation_energy_eV_per_atom": -0.499, "energy_above_hull_meV_per_atom": 6, "cohesive_energy_eV_per_atom": 4.98, "band_gap_eV": 0.0, "states_at_fermi_level_per_eV_per_atom": 0.63, "unenhanced_sommerfeld_coefficient_mJ_per_K2_per_mol_of_atoms": 1.49, "density_g_per_cm3": 5.85, "volume_Å3_per_atom": 15.71, "magnetic_order": "none", "dimensions_of_bonding": 3, "is_polar": false, "nearest_neighbours_Å": {"Sc–Ni": 2.72, "Sc–Ru": 2.74}, "neighbours": {"Sc1": "6 Ni (2 at 2.72 and 4 at 2.73 Å), 2 Ru at 2.74 Å and 6 Sc (1 at 3.12, 1 at 3.15 and 4 at 3.17 Å)", "Sc2": "7 Ni (1 at 2.72, 3 at 2.73 and 3 at 2.74 Å), 1 Ru at 2.74 Å and 6 Sc at 3.12 to 3.17 Å", "Ni1": "8 Sc at 2.73 Å, 2 Ru at 3.13 Å and 4 Ni at 3.17 Å", "Ni2": "8 Sc (2 at 2.72 and 6 at 2.73 Å) and 6 Ni (2 at 3.13, 2 at 3.16 and 2 at 3.17 Å)", "Ni3": "8 Sc (2 at 2.72 and 6 at 2.74 Å), 4 Ni (2 at 3.13 and 2 at 3.19 Å) and 2 Ru at 3.16 Å", "Ru": "8 Sc at 2.74 Å and 6 Ni (2 at 3.13 and 4 at 3.16 Å)"}, "lowest_mixture_of_other_formulas": [{"formula": "ScNi", "space_group": "Pm-3m", "share_of_atoms": 0.667, "formation_energy_eV_per_atom": -0.466, "structure_is_from": "the Materials Project"}, {"formula": "Sc2NiRu", "space_group": "P4/mmm", "share_of_atoms": 0.333, "formation_energy_eV_per_atom": -0.584, "structure_is_from": "OQMD"}], "energy_above_that_mixture_meV_per_atom": 6}, "notes_on_the_results": {"notes": ["The relaxed crystal is itself among the listed phases, one from Alexandria.", "Weak moments appear on a coarse mesh of k-points, but not on the finest."]}, "run_times": {"relaxation_and_ground_state": ["The learned potential PET-OMat, first guess at the structure, which DFT may not use (12 atoms): 11 s on 4 vCPUs (Intel Xeon).", "r²SCAN single point, 9 runs (12 atoms): from 12 s (162 k-points, light settings) to 55 s (162 k-points, spin-polarised, light settings) on 4 vCPUs (AMD EPYC), summing to 4.6 min.", "r²SCAN single point, 14 runs: from 11 s (12 atoms, 480 k-points) to 2.0 min (24 atoms, 240 k-points, spin-polarised) on 16 vCPUs (AMD EPYC), summing to 12 min.", "r²SCAN relaxation, 2 runs (12 atoms, 192 k-points, spin-polarised, 5 steps): 26 to 28 s each on 16 vCPUs (AMD EPYC).", "r²SCAN single point with band energies (12 atoms, 240 k-points, bands at 214 k-points): 14 s on 16 vCPUs (AMD EPYC).", "Together these used 3.8 vCPU-hours."]}}